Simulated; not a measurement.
{"formula": "Ca8Au2Ga", "space_group": "Cm", "property": "relaxed structure and formation energy", "method": {"name": "r²SCAN", "program": "our DFT code", "known_error": "On alloys and other crystals with few anions or none in our tests, it missed measured formation enthalpies by 0.05 eV per atom and volumes by 1.5% on average. Its competing phases and elements may have used any of our builds. Put on one zero, their energies agreed within 0.13 meV per atom in nine of ten, but about one magnetic run in fifty ended in another state."}, "notes": ["The values with spin–orbit coupling rest on a further run, with no atom moved. All the others leave it out. In our tests on six compounds, our DFT code and VASP differed by 0.01 eV per atom on average in the coupling's effect on the formation energy.", "The hull is built from a list of measured and predicted phases of these elements, in the same method. Most of those were relaxed by a learned potential and then loosely by DFT, which in a few left the potential's cell as it was.", "In our tests the cohesive energies of 22 transition metals missed by 0.4 eV per atom on average, and a compound carries its elements' errors in proportion.", "The states at the Fermi level are averaged over about 0.1 eV.", "A label such as Ca1 counts that element's sites, in the structure's order.", "The formation energy is relative to fcc Ca, fcc Au and α-Ga.", "Our list of phases has no other structure of this formula, so none was compared."], "values": {"formation_energy_eV_per_atom": -0.401, "energy_above_hull_meV_per_atom": 80, "cohesive_energy_eV_per_atom": 2.8, "band_gap_eV": 0.0, "states_at_fermi_level_per_eV_per_atom": 0.56, "unenhanced_sommerfeld_coefficient_mJ_per_K2_per_mol_of_atoms": 1.33, "density_g_per_cm3": 3.71, "volume_Å3_per_atom": 31.88, "magnetic_order": "none", "formation_energy_with_spin_orbit_eV_per_atom": -0.412, "band_gap_with_spin_orbit_eV": 0.0, "states_at_fermi_level_with_spin_orbit_per_eV_per_atom": 0.57, "dimensions_of_bonding": 3, "is_polar": true, "nearest_neighbours_Å": {"Ca–Au": 3.05, "Ca–Ga": 3.19}, "neighbours": {"Ca1, Ca2, Ca4 and Ca5": "2 Au at 3.05 to 3.14 Å, 1 Ga at 3.30 to 3.46 Å and 8 Ca at 3.51 to 4.06 Å", "Ca3": "2 Au at 3.11 and 3.12 Å, 1 Ga at 3.19 Å and 8 Ca at 3.59 to 4.06 Å", "Au": "8 Ca at 3.05 to 3.14 Å [square antiprism]", "Ga": "8 Ca at 3.19 to 3.46 Å"}, "lowest_mixture_of_other_formulas": [{"formula": "Ca5Au2", "space_group": "C2/c", "share_of_atoms": 0.636, "formation_energy_eV_per_atom": -0.573, "structure_is_from": "the Materials Project"}, {"formula": "Ca28Ga11", "space_group": "Imm2", "share_of_atoms": 0.322, "formation_energy_eV_per_atom": -0.362, "structure_is_from": "the Materials Project"}, {"formula": "Ca", "share_of_atoms": 0.041}], "energy_above_that_mixture_meV_per_atom": 80}, "structure": {"cell": {"a": 9.241, "b": 13.522, "c": 5.814, "beta": 105.12}, "sites": [["Ca", "2a", 0, 0, 0], ["Ca", "2a", 0.2676, 0, 0.6244], ["Ca", "4b", 0.1312, 0.267, 0.8099], ["Ca", "4b", 0.3301, 0.3694, 0.3914], ["Ca", "4b", 0.4371, 0.1303, 0.2149], ["Au", "4b", 0.1355, 0.1843, 0.3125], ["Ga", "2a", 0.632, 0, 0.8967]], "relaxed_in": "r²SCAN", "before_relaxation": {"source": "a calculated one from the Alexandria database", "space_group": "Cm", "cell": {"a": 9.257, "b": 13.64, "c": 5.839, "beta": 105.62}, "sites": [["Ca", "2a", 0, 0, 0], ["Ca", "2a", 0.2656, 0, 0.6264], ["Ca", "4b", 0.1316, 0.2678, 0.8117], ["Ca", "4b", 0.3305, 0.3705, 0.3949], ["Ca", "4b", 0.4355, 0.1294, 0.2179], ["Au", "4b", 0.1345, 0.1846, 0.3131], ["Ga", "2a", 0.6312, 0, 0.8905]]}}, "notes_on_the_results": {"notes": ["DFT reaches this structure both by itself and after a learned potential has taken the relaxation's first steps. No distortion of lower symmetry was looked for, except any that an order of spins or orbitals brings, so the crystal may be unstable against one.", "No moments survive from a start with parallel spins. The first, coarse run had moments, which died in the relaxation."]}, "run_times": {"relaxation_and_ground_state": ["The learned potential PET-MAD, first guess at the structure, which DFT may not use (11 atoms): 21 s on 4 vCPUs (AMD EPYC).", "Our DFT code, r²SCAN single point, 3 runs (11 atoms): from 15 s (96 k-points, light settings) to 76 s (24 k-points, spin-polarised) on 4 vCPUs (AMD EPYC), summing to 2.7 min.", "Our DFT code, r²SCAN single point, 2 runs (11 atoms): 15 s (288 k-points) and 22 s (96 k-points, spin-polarised, light settings) on 16 vCPUs (AMD EPYC).", "Our DFT code, r²SCAN relaxation, 4 runs (11 atoms, spin-polarised): from 22 s (45 k-points, 3 steps) to 72 s (135 k-points, 6 steps) on 16 vCPUs (AMD EPYC), summing to 3.1 min.", "Our DFT code, r²SCAN single point with band energies (11 atoms, 150 k-points, bands at 186 k-points): 34 s on 16 vCPUs (AMD EPYC).", "Our DFT code, r²SCAN single point with density of states (11 atoms, 75 k-points, 600-point k-mesh for the density of states): 16 s on 16 vCPUs (AMD EPYC).", "Our DFT code, r²SCAN+SOC single point with density of states (11 atoms, 75 k-points, 600-point k-mesh for the density of states): 83 s on 16 vCPUs (AMD EPYC).", "Together these used 1.8 vCPU-hours."]}}